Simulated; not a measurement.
{"formula": "Sc2WO6", "space_group": "P4_2/mnm", "property": "shifts of the vibrations at Γ with pressure", "method": {"name": "harmonic modes at Γ, from force constants by perturbation theory in r²SCAN, in cells with 2% less and more volume, with the shape and atoms relaxed", "program": "The DFT code, with our own scripts for the modes and their slopes", "known_error": "In our tests on 14 insulators without moments, half of 62 measured slopes, all under 10 cm⁻¹ per GPa, were met within 0.4, and nine in ten within 1.1."}, "notes": ["A Grüneisen parameter is −d ln ν/d ln V, and a slope is that times the frequency over the bulk modulus, both at zero pressure and 0 K.", "In our tests, two codes' Grüneisen parameters differed by up to 0.15 for lines above 170 cm⁻¹, and mostly by up to 0.4 for those from 90 to 150, and none under 90 was compared. For a line near 90 cm⁻¹ that pressure softens fast, they were −5.9 and −4.4.", "Polar modes are taken at their transverse frequencies.", "The values leave out spin–orbit coupling.", "The remaining notes are on the crystal's structure and ground state.", "The gap in r²SCAN is typically 20 to 30% too narrow, by our tests.", "With spin–orbit coupling a gap in r²SCAN is usually too narrow, so it needn't be nearer the real one than the gap without."], "structure": {"cell": {"a": 4.755, "c": 9.333}, "sites": [["Sc", "4e", 0, 0, 0.3336], ["W", "2a", 0, 0, 0], ["O", "4f", 0.2875, 0.2875, 0], ["O", "8j", 0.3102, 0.3102, 0.347]], "relaxed_in": "r²SCAN", "starting_structure": "a calculated one from the Alexandria database"}, "values": {"highest_mode_slope_cm-1_per_GPa": 4.7, "highest_mode_gruneisen_parameter": 1.09, "least_gruneisen_parameter_of_modes_from_50_cm-1": -6.4, "modes": [{"frequency_cm-1": 69, "symmetry": "Eu", "allowed_in": "infrared", "gruneisen_parameter": 3.9, "slope_cm-1_per_GPa": 1.4, "kinetic_energy_and_motion": "W 74%, Sc 24%"}, {"frequency_cm-1": 128, "symmetry": "B1g", "allowed_in": "Raman", "gruneisen_parameter": -6.4, "slope_cm-1_per_GPa": -4.1, "kinetic_energy_and_motion": "O 100%"}, {"frequency_cm-1": 135, "symmetry": "B1u", "allowed_in": "neither Raman nor infrared", "gruneisen_parameter": 0.5, "slope_cm-1_per_GPa": 0.4, "kinetic_energy_and_motion": "W 63%, Sc 30%"}, {"frequency_cm-1": 143, "symmetry": "Eg", "allowed_in": "Raman", "gruneisen_parameter": -1.0, "slope_cm-1_per_GPa": -0.7, "kinetic_energy_and_motion": "Sc 88%"}, {"frequency_cm-1": 186, "symmetry": "A2g", "allowed_in": "neither Raman nor infrared", "gruneisen_parameter": -2.22, "slope_cm-1_per_GPa": -2.1, "kinetic_energy_and_motion": "O 100%"}, {"frequency_cm-1": 191, "symmetry": "Eu", "allowed_in": "infrared", "gruneisen_parameter": 1.3, "slope_cm-1_per_GPa": 1.2, "kinetic_energy_and_motion": "O 67%, Sc 31%"}, {"frequency_cm-1": 221, "symmetry": "A1u", "allowed_in": "neither Raman nor infrared", "gruneisen_parameter": -1.44, "slope_cm-1_per_GPa": -1.6, "kinetic_energy_and_motion": "O 100%"}, {"frequency_cm-1": 248, "symmetry": "Eg", "allowed_in": "Raman", "gruneisen_parameter": 1.08, "slope_cm-1_per_GPa": 1.4, "kinetic_energy_and_motion": "Sc 53%, O 47%"}, {"frequency_cm-1": 254, "symmetry": "B1u", "allowed_in": "neither Raman nor infrared", "gruneisen_parameter": 1.4, "slope_cm-1_per_GPa": 1.8, "kinetic_energy_and_motion": "Sc 56%, W 23%, O 21%"}, {"frequency_cm-1": 259, "symmetry": "Eu", "allowed_in": "infrared", "gruneisen_parameter": 0.54, "slope_cm-1_per_GPa": 0.7, "kinetic_energy_and_motion": "W 45%, O 44%"}, {"frequency_cm-1": 270, "symmetry": "Eu", "allowed_in": "infrared", "gruneisen_parameter": 1.64, "slope_cm-1_per_GPa": 2.2, "kinetic_energy_and_motion": "O 50%, Sc 46%"}, {"frequency_cm-1": 282, "symmetry": "A2u", "allowed_in": "infrared", "gruneisen_parameter": 3.73, "slope_cm-1_per_GPa": 5.3, "kinetic_energy_and_motion": "O 63%, Sc 35%"}, {"frequency_cm-1": 290, "symmetry": "Eg", "allowed_in": "Raman", "gruneisen_parameter": 1.63, "slope_cm-1_per_GPa": 2.4, "kinetic_energy_and_motion": "O 56%, Sc 44%"}, {"frequency_cm-1": 310, "symmetry": "B2u", "allowed_in": "neither Raman nor infrared", "gruneisen_parameter": -0.19, "slope_cm-1_per_GPa": -0.3, "kinetic_energy_and_motion": "O 100%"}, {"frequency_cm-1": 323, "symmetry": "A2u", "allowed_in": "infrared", "gruneisen_parameter": 0.6, "slope_cm-1_per_GPa": 1.0, "kinetic_energy_and_motion": "W 47%, Sc 40%"}, {"frequency_cm-1": 340, "symmetry": "Eu", "allowed_in": "infrared", "gruneisen_parameter": 1.37, "slope_cm-1_per_GPa": 2.3, "kinetic_energy_and_motion": "Sc 50%, O 31%, W 18%"}, {"frequency_cm-1": 344, "symmetry": "A1g", "allowed_in": "Raman", "gruneisen_parameter": 1.82, "slope_cm-1_per_GPa": 3.1, "kinetic_energy_and_motion": "Sc 98%"}, {"frequency_cm-1": 367, "symmetry": "B2g", "allowed_in": "Raman", "gruneisen_parameter": 1.02, "slope_cm-1_per_GPa": 1.9, "kinetic_energy_and_motion": "Sc 80%, O 20%"}, {"frequency_cm-1": 393, "symmetry": "Eg", "allowed_in": "Raman", "gruneisen_parameter": 2.89, "slope_cm-1_per_GPa": 5.7, "kinetic_energy_and_motion": "O 86%"}, {"frequency_cm-1": 403, "symmetry": "B1u", "allowed_in": "neither Raman nor infrared", "gruneisen_parameter": 2.41, "slope_cm-1_per_GPa": 4.9, "kinetic_energy_and_motion": "O 91%"}, {"frequency_cm-1": 406, "symmetry": "B1g", "allowed_in": "Raman", "gruneisen_parameter": 0.06, "slope_cm-1_per_GPa": 0.1, "kinetic_energy_and_motion": "O 100%"}, {"frequency_cm-1": 412, "symmetry": "Eu", "allowed_in": "infrared", "gruneisen_parameter": 2.29, "slope_cm-1_per_GPa": 4.7, "kinetic_energy_and_motion": "O 92%"}, {"frequency_cm-1": 429, "symmetry": "A2g", "allowed_in": "neither Raman nor infrared", "gruneisen_parameter": 0.17, "slope_cm-1_per_GPa": 0.4, "kinetic_energy_and_motion": "O 100%"}, {"frequency_cm-1": 446, "symmetry": "Eg", "allowed_in": "Raman", "gruneisen_parameter": 1.32, "slope_cm-1_per_GPa": 3.0, "kinetic_energy_and_motion": "O 98%"}, {"frequency_cm-1": 484, "symmetry": "A2u", "allowed_in": "infrared", "gruneisen_parameter": 1.38, "slope_cm-1_per_GPa": 3.4, "kinetic_energy_and_motion": "O 99%"}, {"frequency_cm-1": 503, "symmetry": "Eu", "allowed_in": "infrared", "gruneisen_parameter": 2.1, "slope_cm-1_per_GPa": 5.3, "kinetic_energy_and_motion": "O 96%; stretches W–O"}, {"frequency_cm-1": 521, "symmetry": "Eu", "allowed_in": "infrared", "gruneisen_parameter": 1.34, "slope_cm-1_per_GPa": 3.5, "kinetic_energy_and_motion": "O 92%; stretches W–O"}, {"frequency_cm-1": 521, "symmetry": "A1g", "allowed_in": "Raman", "gruneisen_parameter": 1.33, "slope_cm-1_per_GPa": 3.5, "kinetic_energy_and_motion": "O 100%"}, {"frequency_cm-1": 546, "symmetry": "B1u", "allowed_in": "neither Raman nor infrared", "gruneisen_parameter": 1.36, "slope_cm-1_per_GPa": 3.7, "kinetic_energy_and_motion": "O 91%"}, {"frequency_cm-1": 585, "symmetry": "B2g", "allowed_in": "Raman", "gruneisen_parameter": 2.13, "slope_cm-1_per_GPa": 6.2, "kinetic_energy_and_motion": "O 99%; stretches W–O"}, {"frequency_cm-1": 592, "symmetry": "Eg", "allowed_in": "Raman", "gruneisen_parameter": 1.38, "slope_cm-1_per_GPa": 4.1, "kinetic_energy_and_motion": "O 99%; stretches W–O"}, {"frequency_cm-1": 616, "symmetry": "A1g", "allowed_in": "Raman", "gruneisen_parameter": 1.91, "slope_cm-1_per_GPa": 5.9, "kinetic_energy_and_motion": "O 98%; stretches W–O"}, {"frequency_cm-1": 667, "symmetry": "B2g", "allowed_in": "Raman", "gruneisen_parameter": 1.08, "slope_cm-1_per_GPa": 3.6, "kinetic_energy_and_motion": "O 82%, Sc 18%"}, {"frequency_cm-1": 679, "symmetry": "A2u", "allowed_in": "infrared", "gruneisen_parameter": 1.6, "slope_cm-1_per_GPa": 5.5, "kinetic_energy_and_motion": "O 99%"}, {"frequency_cm-1": 758, "symmetry": "B1u", "allowed_in": "neither Raman nor infrared", "gruneisen_parameter": 1.09, "slope_cm-1_per_GPa": 4.1, "kinetic_energy_and_motion": "O 89%; stretches W–O"}, {"frequency_cm-1": 844, "symmetry": "A1g", "allowed_in": "Raman", "gruneisen_parameter": 1.07, "slope_cm-1_per_GPa": 4.5, "kinetic_energy_and_motion": "O 100%; stretches W–O"}, {"frequency_cm-1": 863, "symmetry": "B2g", "allowed_in": "Raman", "gruneisen_parameter": 1.09, "slope_cm-1_per_GPa": 4.7, "kinetic_energy_and_motion": "O 98%; stretches W–O"}], "bulk_modulus_GPa": 199, "percent_change_of_axes_for_1_percent_of_volume": {"a": 0.38, "c": 0.23}}, "ground_state": {"method": "r²SCAN", "program": "dft", "energy_above_hull_meV_per_atom": 9, "magnetic_order": "none"}, "notes_on_the_results": {"notes": ["A separate calculation of its harmonic spectrum, by frozen waves, found no imaginary mode at its own wavevectors.", "The remaining notes are on the crystal's structure and ground state.", "The crystal lies 9 meV per atom above another structure of this formula, one built by analogy with a form of Sc₂TeO₆, in space group P321."]}, "run_times": {"this_property": ["r²SCAN relaxation in a fixed cell, 5 runs (18 atoms, 192 k-points): from 7 s (1 step) to 13 s (6 steps) on 16 vCPUs (AMD EPYC), summing to 53 s.", "r²SCAN DFPT Γ-point phonons with their ground state, 3 runs (18 atoms, 64 k-points): 25 to 39 s each on 16 vCPUs (AMD EPYC), summing to 92 s.", "Together these used 39 vCPU-minutes."]}}